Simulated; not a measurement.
{"formula": "Zr4CoP", "space_group": "P4/mcc", "property": "magnetic ground state among collinear orders", "method": {"name": "r²SCAN", "program": "dft", "known_error": "On metals of V to Ni other than oxides and halides in our tests, it told rightly whether a magnet has a net moment or is an antiferromagnet in 82 of 96, made strong magnets' net moments 14% too large on average, and gave moments to 13 of 22 that have no magnetic order."}, "notes": ["The moments are spins alone, and a site's is that within a sphere whose radius is about 0.4 of its atom's shortest bond.", "Moments that are too large can reverse the polarisation's sign, as they do in iron.", "r²SCAN puts the magnetic metals Cr, Fe and Co too low in energy beside many of their compounds, so one that has been made can seem unstable, most of all where that element is among its competing phases.", "In our tests r²SCAN made most magnetic metals' net moments too large, a few by over half. A weak moment can be several times too large, and even a large one may not be real."], "caution": "Some of these results are doubtful; see the notes after them.", "values": {"magnetic_order": "ferrimagnetic", "kind_of_order_is_decided_in_this_method": false, "net_moment_μB_per_formula_unit": 0.06, "magnetisation_T": 0.006, "site_moments_μB": {"Zr": 0.04, "Co": -0.28}, "spin_polarisation_at_fermi_level_percent": -1, "list_of_orders": [{"order": "parallel spins on Co", "energy_meV_per_magnetic_atom": 0}, {"order": "spins opposed in all of the Co–Co pairs at 2.73 Å", "energy_meV_per_magnetic_atom": 1.4}, {"order": "no moments", "energy_meV_per_magnetic_atom": 2.1}]}, "structure": {"cell": {"a": 6.386, "c": 5.46}, "sites": [["Zr", "8m", 0.1592, 0.3307, 0], ["Co", "2a", 0, 0, 0.25], ["P", "2c", 0.5, 0.5, 0.25]], "relaxed_in": "r²SCAN", "starting_structure": "a calculated one from the Materials Project"}, "ground_state": {"method": "r²SCAN", "program": "dft", "energy_above_hull_meV_per_atom": 117}, "notes_on_the_results": {"notes": ["By their coarse meshes of k-points, the list's energies can be several meV off.", "The polarisation is averaged over about 0.1 eV, and is negative since it favours the minority spin.", "The magnetic order is undecided, since the lowest states are too close to rank with confidence. The values are for one of them. The sites' moments are largely cancelled by an opposed spin that is spread over the other atoms and between them. DFT often gives a metal weak moments that the real one lacks, so this one's may not be real.", "This is the lowest state found from ten collinear starts. The list's distances and energies, per Co, are from rougher runs with fewer k-points, on the structure relaxed from parallel spins. With the full k-points, and relaxed only where that promised a gain, the best other state whose large spins aren't parallel lies 2.4 meV per Co higher."]}}